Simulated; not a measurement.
{"formula": "FeGe(OH)6", "space_group": "P-1", "property": "relaxed structure and ground state", "method": {"name": "BLYP", "program": "dft", "in_general": "The crystal is relaxed with density functional theory in a plane-wave PAW code, using BLYP, a GGA functional, with spin. DFT starts from a learned potential's guess (PET-MAD or PET-OMat) where that lies near the starting structure, and from the starting structure too where the guess goes far. A few collinear magnetic orders are tried wherever a moment survives, and the relaxation keeps the starting symmetry unless such an order lowers it. All this is at 0 K, for perfectly ordered crystals, without zero-point energy, spin–orbit coupling, a Hubbard U or long-range dispersion forces.", "caveats": ["The real crystal is in P4₂/n, with its H disordered. This is an ordered model of it."]}, "structure": {"cell": {"a": 7.641, "b": 7.711, "c": 7.74, "alpha": 90.19, "beta": 90.25, "gamma": 90.31}, "sites": [["Fe", "1a", 0, 0, 0], ["Fe", "1e", 0.5, 0.5, 0], ["Fe", "1f", 0.5, 0, 0.5], ["Fe", "1g", 0, 0.5, 0.5], ["Ge", "1b", 0, 0, 0.5], ["Ge", "1c", 0, 0.5, 0], ["Ge", "1d", 0.5, 0, 0], ["Ge", "1h", 0.5, 0.5, 0.5], ["O", "2i", 0.0572, 0.4289, 0.7666], ["O", "2i", 0.071, 0.0718, 0.7311], ["O", "2i", 0.0812, 0.7352, 0.9418], ["O", "2i", 0.0839, 0.7651, 0.5491], ["O", "2i", 0.2335, 0.0657, 0.4212], ["O", "2i", 0.2369, 0.4359, 0.0738], ["O", "2i", 0.2634, 0.0784, 0.06], ["O", "2i", 0.2661, 0.4247, 0.4301], ["O", "2i", 0.4162, 0.5505, 0.7334], ["O", "2i", 0.4205, 0.9452, 0.7641], ["O", "2i", 0.4311, 0.7677, 0.0698], ["O", "2i", 0.4396, 0.7351, 0.4325], ["H", "2i", 0.0627, 0.3, 0.7596], ["H", "2i", 0.0926, 0.7382, 0.8153], ["H", "2i", 0.1948, 0.0365, 0.7403], ["H", "2i", 0.2062, 0.7623, 0.5087], ["H", "2i", 0.2379, 0.0583, 0.2935], ["H", "2i", 0.24, 0.4404, 0.2022], ["H", "2i", 0.2605, 0.2074, 0.0567], ["H", "2i", 0.262, 0.2965, 0.4376], ["H", "2i", 0.2942, 0.5087, 0.7353], ["H", "2i", 0.3054, 0.7586, 0.0387], ["H", "2i", 0.4067, 0.8183, 0.7608], ["H", "2i", 0.4372, 0.7379, 0.3049]], "relaxed_in": "BLYP", "starting_structure": "one from the Crystallography Open Database (Ross et al., American Mineralogist, 1988), to which we added H by geometry", "before_relaxation": {"space_group": "P1", "cell": {"a": 7.488, "b": 7.594, "c": 7.594, "alpha": 90, "beta": 90, "gamma": 90}, "sites": [["Fe", "1a", 0, 0, 0], ["Fe", "1a", 0, 0.5, 0.5], ["Fe", "1a", 0.5, 0, 0.5], ["Fe", "1a", 0.5, 0.5, 0], ["Ge", "1a", 0, 0, 0.5], ["Ge", "1a", 0, 0.5, 0], ["Ge", "1a", 0.5, 0, 0], ["Ge", "1a", 0.5, 0.5, 0.5], ["O", "1a", 0.065, 0.073, 0.268], ["O", "1a", 0.065, 0.427, 0.232], ["O", "1a", 0.083, 0.733, 0.057], ["O", "1a", 0.083, 0.767, 0.443], ["O", "1a", 0.233, 0.063, 0.579], ["O", "1a", 0.233, 0.437, 0.921], ["O", "1a", 0.267, 0.079, 0.937], ["O", "1a", 0.267, 0.421, 0.563], ["O", "1a", 0.417, 0.557, 0.267], ["O", "1a", 0.417, 0.943, 0.233], ["O", "1a", 0.435, 0.732, 0.573], ["O", "1a", 0.435, 0.768, 0.927], ["O", "1a", 0.565, 0.232, 0.073], ["O", "1a", 0.565, 0.268, 0.427], ["O", "1a", 0.583, 0.057, 0.767], ["O", "1a", 0.583, 0.443, 0.733], ["O", "1a", 0.733, 0.579, 0.437], ["O", "1a", 0.733, 0.921, 0.063], ["O", "1a", 0.767, 0.563, 0.079], ["O", "1a", 0.767, 0.937, 0.421], ["O", "1a", 0.917, 0.233, 0.557], ["O", "1a", 0.917, 0.267, 0.943], ["O", "1a", 0.935, 0.573, 0.768], ["O", "1a", 0.935, 0.927, 0.732], ["H", "1a", 0.0227, 0.1965, 0.2717], ["H", "1a", 0.098, 0.7688, 0.3135], ["H", "1a", 0.1963, 0.4359, 0.2196], ["H", "1a", 0.2124, 0.7271, 0.0308], ["H", "1a", 0.216, 0.0491, 0.7075], ["H", "1a", 0.2178, 0.462, 0.7939], ["H", "1a", 0.2824, 0.2997, 0.5176], ["H", "1a", 0.2879, 0.2068, 0.9522], ["H", "1a", 0.2896, 0.9767, 0.2244], ["H", "1a", 0.303, 0.7289, 0.5668], ["H", "1a", 0.4159, 0.6869, 0.2785], ["H", "1a", 0.4747, 0.7769, 0.803], ["H", "1a", 0.5237, 0.2194, 0.1962], ["H", "1a", 0.5886, 0.3134, 0.7201], ["H", "1a", 0.6963, 0.2832, 0.4233], ["H", "1a", 0.7091, 0.021, 0.7825], ["H", "1a", 0.7216, 0.7069, 0.4594], ["H", "1a", 0.726, 0.7974, 0.0222], ["H", "1a", 0.7762, 0.9521, 0.2918], ["H", "1a", 0.7836, 0.5463, 0.2072], ["H", "1a", 0.7914, 0.2798, 0.9815], ["H", "1a", 0.8034, 0.5682, 0.7798], ["H", "1a", 0.9015, 0.2142, 0.6851], ["H", "1a", 0.9726, 0.8023, 0.7243]]}}, "values": {"volume_Å3_per_atom": 8.14, "density_g_per_cm3": 3.36, "formation_energy_eV_per_atom": -1.079, "band_gap_eV": 0.17, "least_direct_gap_eV": 0.17, "magnetic_order": "ferromagnetic", "net_spin_moment_μB_per_formula_unit": 4.0, "largest_atomic_spin_moment_μB": 3.43}, "notes_on_the_results": {"notes": ["Relaxed FeGe(OH)₆: space group P-1, 56 atoms in the primitive cell, 8.14 Å³ per atom, 3.36 g/cm³", "The crystal began in space group P1 with 56 atoms in the primitive cell, and ended within 0.03 Å of this higher symmetry.", "Neighbours: Fe1, Fe2, Fe3 and Fe4 have 6 O at 2.15 to 2.22 Å [FeO₆ octahedron, angles 84 to 96°]. Ge1, Ge2, Ge3 and Ge4 have 6 O at 1.94 to 1.97 Å [GeO₆ octahedron]. O1, O2, O3, O4, O5, O6, O7, O8, O9, O10, O11 and O12 have 1 H at 0.98 to 1.00 Å, 1 Ge at 1.94 to 1.97 Å and 1 Fe at 2.15 to 2.22 Å (Ge–O–Fe 135 to 140°). H1, H3, H4, H5, H6, H7, H8, H9, H10 and H12 have 1 O at 0.98 to 1.00 Å, and face 1 O at 1.77 to 1.93 Å (O–H···O 170 to 176°). H2 and H11 have 1 O at 0.98 Å, and face 1 O at 2.07 to 2.08 Å (O–H···O 171 to 172°). The shortest Fe–Ge distance is 3.82 Å.", "DFT ends in this structure both from the starting structure and from a learned potential's guess.", "Formation energy: −1.079 eV per atom, from ferromagnetic bcc Fe (space group Im-3m), Ge (space group Fd-3m), O₂ molecules and H₂ molecules.", "Magnetism: undecided, since the lowest states are too close to rank with confidence. One has a net moment of 2.0 μB per formula unit, and the results here are for another, which is ferromagnetic, with a net moment of 4.00 μB per formula unit (μ₀M = 0.409 T). The moments within atomic spheres, whose radii are about 0.4 of each atom's shortest bond and so grow with it, are Fe4 3.43, Fe1 3.38, Fe2 3.41, Fe3 3.42 μB.", "This is the lowest state found from 34 collinear starts. On the structure relaxed from parallel spins, rougher runs with fewer k-points give the states these energies in meV per Fe, by the share of pairs that are opposed: parallel, 0; none of Fe3–Fe4 at 5.41 Å, all of Fe1–Fe2 at 5.41 Å and none of Fe2–Fe4 at 5.43 Å, +0.9; none of Fe3–Fe4 at 5.41 Å, all of Fe1–Fe2 at 5.41 Å and all of Fe2–Fe4 at 5.43 Å, +1.1; all of Fe3–Fe4 at 5.41 Å, all of Fe1–Fe2 at 5.41 Å and none of Fe2–Fe4 at 5.43 Å, +1.6. With each relaxed and with the full k-points, the best other state lies 0.7 meV per Fe higher. The gap depends on the order: in BLYP and on the same k-points, the other state, with a net moment of 2.0 μB per formula unit, has a gap that is 0.14 eV wider. The list leaves out further states, from +1.1 up.", "Band gap (BLYP): 0.17 eV, direct, at Γ. Both edges belong to the minority spin."]}, "run_times": {"this_calculation": ["The learned potential PET-OMat, first guess at the structure, which DFT may not use (56 atoms): 25 s on 4 vCPUs (AMD EPYC).", "BLYP single point, 47 runs: from 13 s (56 atoms, 36 k-points, light settings) to 3.7 min (112 atoms, 48 k-points, spin-polarised) on 16 vCPUs, summing to 39 min.", "BLYP relaxation, 5 runs (spin-polarised): from 80 s (56 atoms, 3×3×3 k-mesh, 6 steps) to 4.3 min (56 atoms, 48 k-points, 8 steps) on 16 vCPUs, summing to 14 min.", "BLYP single point with band energies, 2 runs (56 atoms, 96 k-points, spin-polarised): 67 s (bands at 7 k-points) and 2.4 min (bands at 174 k-points) on 16 vCPUs (Intel Xeon).", "Together these used 15 vCPU-hours."]}}